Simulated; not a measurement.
{"formula": "La2Bi2OS4F", "space_group": "P-4m2", "property": "relaxed structure and formation energy", "method": {"name": "r²SCAN", "program": "dft", "known_error": "On compounds other than oxides and halides in our tests, it missed measured formation enthalpies by 0.06 eV per atom and volumes by 1.6% on average. Its competing phases and elements may have used any of our builds. Put on one zero, their energies agreed within 0.13 meV per atom in nine of ten, but about one magnetic run in fifty ended in another state."}, "notes": ["A learned potential took the relaxation's first steps, and DFT finished it. No distortion of lower symmetry was looked for, except any that an order of spins or orbitals brings, so the crystal may be unstable against one.", "The values with spin–orbit coupling rest on a further run, with no atom moved. All the others leave it out. In our tests on four compounds of Pb, formation energies lay 0.12 eV per atom below measured enthalpies on average without the coupling, and 0.03 below with it.", "The hull is built from a list of measured and predicted phases of these elements, in the same method. Most of those were relaxed by a learned potential and then loosely by DFT, which in a few left the potential's cell as it was.", "Without spin–orbit coupling, which lowers free atoms of Tl, Pb, Bi and Po, the cohesive energy is too high.", "The states at the Fermi level are averaged over about 0.1 eV.", "A label such as S1 counts that element's sites, in the structure's order.", "Our list of phases has no other structure of this formula, so none was compared.", "The relaxed crystal is itself among the listed phases, one from the Materials Project."], "structure": {"cell": {"a": 4.078, "c": 13.278}, "sites": [["La", "2g", 0, 0.5, 0.106], ["Bi", "2g", 0, 0.5, 0.6172], ["O", "1a", 0, 0, 0], ["S", "2g", 0, 0.5, 0.3796], ["S", "2g", 0, 0.5, 0.8142], ["F", "1b", 0.5, 0.5, 0]], "relaxed_in": "r²SCAN", "before_relaxation": {"source": "a calculated one from the Materials Project", "space_group": "P-4m2", "cell": {"a": 4.11, "c": 13.15}, "sites": [["La", "2g", 0, 0.5, 0.106], ["Bi", "2g", 0, 0.5, 0.6165], ["O", "1a", 0, 0, 0], ["S", "2g", 0, 0.5, 0.3781], ["S", "2g", 0, 0.5, 0.8167], ["F", "1b", 0.5, 0.5, 0]]}}, "values": {"formation_energy_eV_per_atom": -2.028, "energy_above_hull_meV_per_atom": 56, "cohesive_energy_eV_per_atom": 4.82, "band_gap_eV": 0.0, "states_at_fermi_level_per_eV_per_atom": 0.26, "unenhanced_sommerfeld_coefficient_mJ_per_K2_per_mol_of_atoms": 0.61, "density_g_per_cm3": 6.46, "volume_Å3_per_atom": 22.09, "magnetic_order": "none", "formation_energy_with_spin_orbit_eV_per_atom": -2.004, "band_gap_with_spin_orbit_eV": 0.0, "states_at_fermi_level_with_spin_orbit_per_eV_per_atom": 0.24, "dimensions_of_bonding": 3, "is_polar": false, "nearest_neighbours_Å": {"La–F": 2.48, "La–O": 2.48, "Bi–S": 2.62}, "neighbours": {"La": "2 O at 2.48 Å, 2 F at 2.48 Å and 5 S (4 at 3.07 and 1 at 3.63 Å) [1 more S at 3.87 Å]", "Bi": "6 S (1 at 2.62, 4 at 2.88 and 1 at 3.15 Å) [BiS₆ octahedron, uneven bonds]", "O": "4 La at 2.48 Å", "S1": "5 Bi (4 at 2.88 and 1 at 3.15 Å) and 1 La at 3.63 Å", "S2": "1 Bi at 2.62 Å and 4 La at 3.07 Å", "F": "4 La at 2.48 Å"}, "lowest_mixture_of_other_formulas": [{"formula": "LaBiOS2", "space_group": "P4/nmm", "share_of_atoms": 0.5, "formation_energy_eV_per_atom": -1.949, "structure_is_from": "the Materials Project"}, {"formula": "LaSF", "space_group": "P4/nmm", "share_of_atoms": 0.3, "formation_energy_eV_per_atom": -3.459, "structure_is_from": "the Materials Project"}, {"formula": "Bi2S3", "space_group": "Pnma", "share_of_atoms": 0.167, "formation_energy_eV_per_atom": -0.427, "structure_is_from": "the Materials Project"}, {"formula": "Bi", "share_of_atoms": 0.033}], "energy_above_that_mixture_meV_per_atom": 56}, "notes_on_the_results": {"notes": ["Through its 2 O, 5 S and 2 F, La shares faces with 4 La, edges with 4 La and 4 Bi, and corners with 4 La and 1 Bi. Through its 6 S, Bi shares edges with 4 La and 8 Bi, and corners with 1 La and 4 Bi (Bi–S–Bi 178°).", "The formation energy is relative to double hcp La, rhombohedral Bi, O₂ molecules, orthorhombic S₈ and F₂ molecules.", "No lower state came from starting with parallel spins. The first, coarse run had moments, which died in the relaxation."]}, "run_times": {"relaxation_and_ground_state": ["The learned potential PET-MAD, first guess at the structure, which DFT may not use (10 atoms): 16 s on 4 vCPUs (AMD EPYC).", "r²SCAN single point, 4 runs (10 atoms): from 19 s (144 k-points, light settings) to 33 s (144 k-points, spin-polarised, light settings) on 4 vCPUs (AMD EPYC), summing to 1.8 min.", "r²SCAN relaxation, 3 runs (10 atoms): from 15 s (392 k-points, 5 steps) to 46 s (243 k-points, spin-polarised, 9 steps) on 16 vCPUs (AMD EPYC), summing to 95 s.", "r²SCAN single point with band energies (10 atoms, 196 k-points, bands at 123 k-points): 12 s on 16 vCPUs (AMD EPYC).", "r²SCAN single point with density of states (10 atoms, 147 k-points, 1,176-point k-mesh for the density of states): 10 s on 16 vCPUs (AMD EPYC).", "r²SCAN+SOC single point with density of states (10 atoms, 147 k-points, 1,176-point k-mesh for the density of states): 34 s on 16 vCPUs (AMD EPYC).", "Together these used 48 vCPU-minutes."]}}